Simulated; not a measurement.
{"formula": "EuLuPd2", "space_group": "P4/mmm", "property": "relaxed structure and formation energy", "method": {"name": "r²SCAN", "program": "dft", "known_error": "On alloys and other crystals with few anions or none in our tests, it missed measured formation enthalpies by 0.05 eV per atom and volumes by 1.5% on average. Its competing phases and elements may have used any of our builds. Put on one zero, their energies agreed within 0.13 meV per atom in nine of ten, but about one magnetic run in fifty ended in another state."}, "notes": ["A learned potential took the relaxation's first steps, and DFT finished it. No distortion of lower symmetry was looked for, except any that an order of spins or orbitals brings, so the crystal may be unstable against one.", "The hull is built from a list of measured and predicted phases of these elements, in the same method. Most of those were relaxed by a learned potential and then loosely by DFT, which in a few left the potential's cell as it was.", "In our tests the cohesive energies of 22 transition metals missed by 0.4 eV per atom on average, and a compound carries its elements' errors in proportion.", "The states at the Fermi level are averaged over about 0.1 eV.", "r²SCAN puts Eu's filled 4f levels too high, which narrows the gap of a compound of divalent Eu or closes it, and its volume can be 5% too small.", "r²SCAN can choose the wrong magnetic order in a metal."], "values": {"formation_energy_eV_per_atom": -0.823, "energy_above_hull_meV_per_atom": 6, "cohesive_energy_eV_per_atom": 4.5, "band_gap_eV": 0.0, "states_at_fermi_level_per_eV_per_atom": 0.56, "unenhanced_sommerfeld_coefficient_mJ_per_K2_per_mol_of_atoms": 1.33, "density_g_per_cm3": 10.31, "volume_Å3_per_atom": 21.74, "magnetic_order": "ferromagnetic", "kind_of_order_is_decided_in_this_method": true, "net_moment_μB_per_formula_unit": 7.17, "dimensions_of_bonding": 3, "is_polar": false, "nearest_neighbours_Å": {"Lu–Pd": 2.9, "Eu–Pd": 3.2}, "neighbours": {"Eu": "8 Pd at 3.20 Å, 4 Eu at 3.48 Å and 2 Lu at 3.59 Å", "Lu": "8 Pd at 2.90 Å, 4 Lu at 3.48 Å and 2 Eu at 3.59 Å", "Pd": "4 Lu at 2.90 Å, 5 Pd (1 at 3.09 and 4 at 3.48 Å) and 4 Eu at 3.20 Å"}, "lowest_mixture_of_other_formulas": [{"formula": "EuPd", "space_group": "Cmcm", "share_of_atoms": 0.5, "formation_energy_eV_per_atom": -0.709, "structure_is_from": "the Materials Project"}, {"formula": "LuPd", "space_group": "Pnma", "share_of_atoms": 0.5, "formation_energy_eV_per_atom": -0.948, "structure_is_by_analogy": true}], "energy_above_that_mixture_meV_per_atom": 6}, "structure": {"cell": {"a": 3.478, "c": 7.185}, "sites": [["Eu", "1a", 0, 0, 0], ["Lu", "1b", 0, 0, 0.5], ["Pd", "2h", 0.5, 0.5, 0.2853]], "relaxed_in": "r²SCAN", "before_relaxation": {"source": "a calculated one from the Alexandria database", "space_group": "P4/mmm", "cell": {"a": 3.49, "c": 7.24}, "sites": [["Eu", "1a", 0, 0, 0], ["Lu", "1b", 0, 0, 0.5], ["Pd", "2h", 0.5, 0.5, 0.2853]]}}, "notes_on_the_results": {"notes": ["The formation energy is relative to distorted bcc Eu (antiferromagnetic in r²SCAN), hcp Lu (ferromagnetic in r²SCAN, unlike the real metal; the moments lower that metal by about 25 meV per Lu atom) and fcc Pd (ferromagnetic in r²SCAN, unlike the real metal; the moments lower that metal by about 10 meV per Pd atom).", "The LuPd in the mixture lies 7 meV per atom below a measured form, which is in space group Pm-3m (COD 1523057).", "Learned potentials relaxed some other structures of this formula and put them higher, and DFT didn't calculate them. The nearest is in space group Fm-3m, and is estimated to lie about 90 meV per atom higher.", "The relaxed crystal is itself among the listed phases, one from Alexandria."]}, "run_times": {"relaxation_and_ground_state": ["The learned potential PET-OMat, first guess at the structure, which DFT may not use (4 atoms): 9 s on 4 vCPUs (AMD EPYC).", "r²SCAN single point, 8 runs (spin-polarised): from 5 s (4 atoms, 100 k-points) to 14 s (8 atoms, 256 k-points, light settings) on 4 vCPUs (AMD EPYC), summing to 74 s.", "r²SCAN single point, 4 runs (spin-polarised): from 12 s (16 atoms, 128 k-points, light settings) to 76 s (16 atoms, 768 k-points) on 16 vCPUs (AMD EPYC), summing to 1.9 min.", "r²SCAN relaxation (4 atoms, 432 k-points, spin-polarised, 4 steps): 11 s on 4 vCPUs (AMD EPYC).", "r²SCAN relaxation, 4 runs (spin-polarised): from 12 s (4 atoms, 2,352 k-points, 5 steps) to 86 s (16 atoms, 768 k-points, 4 steps) on 16 vCPUs (AMD EPYC), summing to 2.3 min.", "r²SCAN single point with band energies (4 atoms, 3,072 k-points, bands at 228 k-points, spin-polarised): 9 s on 16 vCPUs (AMD EPYC).", "Together these used 76 vCPU-minutes."]}}